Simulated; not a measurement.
{"formula": "NpI2F", "space_group": "R3m", "property": "band gap", "method": {"name": "HSE06, without phonons or spin–orbit coupling", "program": "our DFT code", "known_error": "We have no test on such magnets, and in our tests on four magnetic dioxides of actinides HSE06 missed the measured gap by 0.3 eV on average."}, "notes": ["Whether the gap is direct is judged in the zone of the magnetic cell, which is twice as large as the crystal's primitive cell and folds its bands.", "Spin–orbit coupling, which is left out, splits a partly filled f shell, and may change this gap markedly.", "The remaining notes are on the crystal's structure and ground state.", "A partly filled 5f shell has several states in r²SCAN, and a calculation can end in one that is up to 0.1 eV per atom above the lowest, with another gap and another ranking of the magnetic orders.", "The ground state's moments on neptunium are the spins alone, without the orbital moments that spin–orbit coupling brings. The real moments on neptunium, and their order, may be quite different, or they may vanish.", "r²SCAN puts the filled 5f levels of neptunium too high and the empty ones too low, so the real gap may be much wider than r²SCAN's, as it was by 1.5 to 2 eV in our tests of three dioxides.", "r²SCAN+rVV10 can choose the wrong magnetic order, or give one to a crystal that really has none."], "structure": {"cell": {"a": 4.225, "c": 23.441}, "sites": [["Np", "3a", 0, 0, 0], ["I", "3a", 0, 0, 0.2397], ["I", "3a", 0, 0, 0.427], ["F", "3a", 0, 0, 0.6677]], "relaxed_in": "r²SCAN+rVV10", "starting_structure": "a calculated one from the Alexandria database"}, "values": {"band_gap_eV": 2.92, "gap_type": "direct", "least_direct_gap_eV": 2.92, "band_gap_with_spin_orbit_eV": null}, "ground_state": {"method": "r²SCAN+rVV10", "program": "our DFT code", "energy_above_hull_meV_per_atom": 0, "band_gap_eV": 1.66, "band_gap_with_spin_orbit_eV": 1.46, "magnetic_order": "antiferromagnetic", "kind_of_order_is_decided_in_this_method": false}, "repeats": [{"of": "relaxation and ground state", "report": ["Where the record gives no value, any figure that this repeat has for it isn't a value either.", "VASP relaxed NpI₂F again in r²SCAN+rVV10, from our DFT code's structure but with its own starting spins, with VASP's own PAW files and energies of the elements. Our DFT code's values are in brackets.", "It has space group R3m, with a = 4.228 Å (4.225 Å), c = 23.500 Å (23.441 Å), and no atom shifted by more than 0.006 Å within the cell.", "Formation energy: −2.396 eV per atom (−2.387).", "Volume: 30.31 Å³ per atom (30.19).", "Gap in HSE06: 2.81 eV (2.92).", "Gap in r²SCAN+rVV10: 1.56 eV (1.66).", "Net moment: 4.00 μB per formula unit (0.00).", "Largest site moment: 3.52 μB (3.53).", "Magnetism: undecided, since the lowest states are too close to rank with confidence. One has opposed spins and no net moment, and the results here are for another, which is ferromagnetic, with a net moment of 4.00 μB per formula unit (μ₀M = 0.384 T). The moments within atomic spheres, whose radii are about 0.4 of each atom's shortest bond and so grow with it, are Np 3.52, I1 −0.03 μB.", "This is the lowest state found from six collinear starts. On the structure relaxed from parallel spins, rougher runs with fewer k-points give the states these energies in meV per Np, by the share of Np–Np pairs that are opposed: parallel, 0; none at 4.23 Å, none at 7.32 Å and all at 8.21 Å, 0.0; 1/3 at 4.23 Å, 2/3 at 7.32 Å and 1/6 at 8.21 Å, +3.0; 2/3 at 4.23 Å, 1/3 at 7.32 Å and 1/3 at 8.21 Å, +4.7. With each relaxed and with the full k-points, the best other state lies 0.2 meV per Np higher. The gap depends on the order: in r²SCAN+rVV10 and on the same k-points, the other state, with opposed spins and no net moment, has a gap that is 0.07 eV wider. In the rougher runs, an opposed order at +4.7 meV per Np has a gap in r²SCAN+rVV10 that is 0.22 eV wider than parallel spins'. The list leaves out further states, from +5.8 up."], "run_times": {"this_calculation": ["The learned potential PET-OMat, finite-difference Hessian to precondition DFT's relaxation, 5 runs: from 7 s (4 atoms) to 8 s (16 atoms) on 4 vCPUs (Intel Xeon), summing to 39 s."]}}], "notes_on_the_results": {"notes": ["HSE06 with spin–orbit coupling isn't set up here for magnets. The change that the coupling makes in r²SCAN+rVV10 would leave a gap of 2.72 eV, but what it does to this partly filled shell there needn't hold in HSE06.", "The remaining notes are on the crystal's structure and ground state.", "The crystal's relaxation began in space group Cm with 4 atoms in the primitive cell, and ended within 0.03 Å of the higher symmetry of space group R3m."]}, "run_times": {"this_property": ["Our DFT code, HSE06 single point with band energies, 2 runs (8 atoms, 30 k-points, bands at 7 k-points, spin-polarised): 8.7 to 10 min each on 16 vCPUs (Intel Xeon).", "Our DFT code, PBEsol+U single point, 2 runs (8 atoms, 12 k-points, spin-polarised): 11 to 26 s each on 4 vCPUs (Intel Xeon).", "Our DFT code, PBEsol+U search for the lowest filling of the orbitals (8 atoms, 12 k-points, spin-polarised, light settings): 25 s on 4 vCPUs (Intel Xeon).", "Together these used 5.2 vCPU-hours."]}}